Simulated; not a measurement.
{"property": "hyperfine couplings of a paramagnetic defect, as ESR and ENDOR would see them", "host": "germanium", "formula": "Ge", "defect": "In on a site of Ge next to N on a site of Ge", "symbol": "In_Ge–N_Ge", "charge": -1, "spin_S": "1/2", "method": "Every coupling is calculated by DFT, and not measured, in the plane-wave PAW program VASP 6.6.1 (a patched build), with the tensors as in Szász, Hornos, Marsman and Gali (Phys. Rev. B 88, 075202). Each is under its method's name: the screened hybrid HSE06; DD-PBE0, an unscreened hybrid with a share of 1/ε∞ = 0.065 of exact exchange (with ε∞ from HSE06 in our DFT code); the meta-GGA r²SCAN; or the GGA PBEsol. With less exact exchange a trapped carrier tends to spread further. The cell has 216 sites, on the measured lattice (at 298 K, doi:10.1107/S0021889875010965), with one mean-value k-point, a cutoff of 400 eV and the PAW files Ge_GW, In and N. The starting structure and the spin came from an earlier search over sites, shapes and spins, in r²SCAN and HSE06 in our DFT code. HSE06 relaxed it at that spin, aiming at forces under 0.05 eV/Å. Each method was then made self-consistent at that one structure and spin, from HSE06's orbitals. To show the one k-point's error, which is probably smaller in the hybrids, PBEsol was also run on a 2×2×2 Monkhorst–Pack mesh. The contact term includes VASP's perturbative term for the core's polarisation at N, which VASP finds with a GGA's potential in every method. It leaves out the frozen core's polarisation at Ge and In. No quadrupole coupling is given for In and Ge, as the field gradient there depends too much on the PAW file or on spin–orbit coupling. The calculation is scalar-relativistic, with no spin–orbit coupling, and so has no g shift and no orbital term. It has no vibrations either. Nuclear spins, moments and abundances are from EasySpin's table, after Stone (IAEA INDC(NDS)-0658 and 0650).", "lab_check": "For nuclei other than transition-metal guests' own, the method passed its check against 73 measured couplings of 45 centres: HSE06's median error in a coupling's size was 7%, with 65 within 30%. DD-PBE0's was 7%, r²SCAN's 10% and PBEsol's 19%. HSE06's median error in 16 measured quadrupole couplings' sizes was 8%, and 58 of 71 centres had the point group of their source's model. Signs weren't checked, and many of the measured values were read from abstracts or from others' tables. Another 8 measured centres have no finished calculation.", "known_error": "In tests in HSE06 on a few centres, the largest coupling of the atom with the most spin changed by up to 7% in a cell twice as large (5 centres, in SiC, AlN, Si₃N₄ and HfO₂), by up to 3% with a higher cutoff and finer grids (9 centres), and by under 1% when relaxed further (10). In the first two of those tests, weaker couplings changed by up to 11% and 6%. All of those were at the Γ point. For five more centres in smaller cells of InGaZnO₄, In₂O₃ and ZnO, three of them at a mean-value point, the higher cutoff and finer grids changed none by over 4%. In narrower gaps the spin reaches further, and the errors are larger: for Se⁺ in Si, in PBEsol, 512 sites on a mesh changed the nearest Si's coupling by about 20%, and a weaker one by over a factor of two. Each PAW file was tested on a few small radicals or free ions, against all-electron X2C in PySCF in the same functional, with the coupling's operator by our own code. Each isotope below has VASP's error in a for the worst test with s-like spin, and for the worst with pure p or d spin, whose a comes from polarisation alone, where there was such a test. Those errors are percentages of the all-electron HSE06 value, and a positive one lies on the side away from zero. With p or d spin, much of r²SCAN's and PBEsol's difference from HSE06 in a is this error in the core's treatment, so b and the atoms' spins compare the functionals more fairly. The field gradients weren't tested in that way. Quadrupole couplings of B, Zn, Ga, Ge and In may be somewhat off. Searching 61 defects again, with three times the random moves, found a lower state at 7 of their 183 stable charges (4%).", "definitions": "Couplings are for H = S·A·I, with the state's whole spin S, and include the sign of the isotope's magnetic moment. The isotropic part a is the contact term. The axial part b is half of the dipolar principal value of largest size, so an axial tensor has a + 2b along its axis and a − b across it. At g = 2, 28.0 MHz splits a line by 1 mT. Vzz is the electric field gradient's principal value of largest size, and η is |Vxx − Vyy|/|Vzz|. In the methods other than HSE06, b and Vzz are from the principal values whose axes lie nearest to HSE06's. An atom's spin is the net spin, in electrons, of all the space that is nearer to it than to any other atom, so a vacancy's is shared among its neighbours. The parts by angular momentum are those within its PAW sphere, which misses much of a diffuse orbital and can take in some of a neighbour's. Places are in Å from the defect's middle. They and the axes are in the Cartesian frame of the primitive cell below. A small v is a vacancy.", "notes": ["In HSE06 30% of the net spin lies on the half of the cell's atoms that are furthest from the defect and from its main spins, so the cell is too small for this state, and its couplings would be quite different in a real crystal.", "In PBEsol on the mesh a level is partly filled, or a filled one lies above an empty one, so there the state isn't a gapped ground state at this spin.", "In PBEsol the largest coupling of the atom with the most spin differs between the one k-point and the mesh by 27% of the larger, so the other methods' values may be rough too."], "structure_in_HSE06": {"in_words": "One N lies on a 4-fold site of Ge, with 3 Ge at 2.05 to 2.06 Å and 1 In at 2.32 Å. One In lies 0.36 Å from a 4-fold site of Ge, with 1 N at 2.32 Å and 3 Ge at 2.60 Å. Those two atoms are 2.32 Å apart.", "atoms_as_element_x_y_z_spin": ["N 0.67 0.67 -0.67 0.06", "In -0.67 -0.67 0.67 0.02", "Ge -0.66 1.78 -1.78 0.08", "Ge 1.78 -0.66 -1.78 0.08", "Ge 1.78 1.78 0.66 0.08", "Ge -2.28 -2.27 -0.60 0.00", "Ge -2.28 0.60 2.28 0.00", "Ge 0.60 -2.27 2.28 0.00"]}, "spin_on_all_atoms_by_element": {"HSE06": {"Ge": 0.92, "In": 0.03, "N": 0.06}, "DD-PBE0": {"Ge": 0.93, "In": 0.02, "N": 0.05}, "r²SCAN": {"Ge": 0.92, "In": 0.02, "N": 0.06}, "PBEsol": {"Ge": 0.94, "In": 0.02, "N": 0.05}, "PBEsol on the mesh": {"Ge": 0.94, "In": 0.02, "N": 0.04}}, "isotopes": {"¹⁴N": {"I": "1", "γ/2π_MHz/T": 3.078, "Q_barn": 0.02044, "natural_abundance_percent": 99.632, "tests_on_radicals": {"with s-like spin": {"all_electron_a_in_HSE06_MHz": 127, "VASP's_error_percent": {"HSE06": 2, "r²SCAN": 13, "PBEsol": 5}}, "with pure p spin": {"all_electron_a_in_HSE06_MHz": 26.2, "VASP's_error_percent": {"HSE06": 6, "r²SCAN": 67, "PBEsol": 22}}, "VASP's_error_in_b_in_HSE06_percent": 3}}, "¹¹⁵In": {"I": "9/2", "γ/2π_MHz/T": 9.386, "Q_barn": 0.77, "natural_abundance_percent": 95.71, "tests_on_radicals": {"with s-like spin": {"all_electron_a_in_HSE06_MHz": 3007, "VASP's_error_percent": {"HSE06": -1, "r²SCAN": 1, "PBEsol": 4}}, "with pure p spin": {"all_electron_a_in_HSE06_MHz": -489, "VASP's_error_percent": {"HSE06": 8, "r²SCAN": 53, "PBEsol": 2}}, "VASP's_error_in_b_in_HSE06_percent": 2}}, "⁷³Ge": {"I": "9/2", "γ/2π_MHz/T": -1.49, "Q_barn": -0.19, "natural_abundance_percent": 7.73, "tests_on_radicals": {"with s-like spin": {"all_electron_a_in_HSE06_MHz": -209, "VASP's_error_percent": {"HSE06": 1, "r²SCAN": -2, "PBEsol": 1}}, "with pure p spin": {"all_electron_a_in_HSE06_MHz": -60.2, "VASP's_error_percent": {"HSE06": -3, "r²SCAN": -14, "PBEsol": 0}}, "VASP's_error_in_b_in_HSE06_percent": 1}}}, "about_the_shells": "No symmetry was imposed on the runs. The approximate point group has those of the crystal's operations that keep the nearby atoms within 0.07 Å (0.2 Å in a flexible network, if its bonds match), and the main spins and their couplings within 15%, in HSE06 or on a mesh if one was run. Spins and tensors are averaged over it, since the supercell and its k-point often have less symmetry than the defect. Where they split like nuclei by more than that, the group found is too low. A shell is the nuclei of one element that lie about as far from the defect's middle and whose principal values match within about 5% of the largest, by symmetry or by chance. Its values are their mean, and its place, neighbours and axis are those of one of them. Only the defect's own atoms, those with the most spin and the most strongly coupled are given, and none that lies nearly as close to the defect's image in the next cell. The values are for one frozen structure, whose spin can be gathered on fewer atoms than ESR finds. A real centre that hops or tunnels between like distortions shows their average, and one on another of the host's sites may differ.", "approximate_point_group": "C3v", "shells": [{"nucleus": "¹⁴N", "count": 1, "role": "the defect's own", "place_Å": "0.67 0.67 -0.67", "from_the_nearest_atom_with_the_most_spin_Å": 2.05, "neighbours": "3 Ge at 2.05 to 2.06 Å and 1 In at 2.32 Å", "spin_on_each_atom": {"HSE06": 0.059, "DD-PBE0": 0.051, "r²SCAN": 0.06, "PBEsol": 0.046, "PBEsol on the mesh": 0.043}, "spin_in_its_sphere_in_HSE06": {"s": 0.045, "p": -0.004}, "isotropic_a_MHz": {"HSE06": 151, "DD-PBE0": 112, "r²SCAN": 133, "PBEsol": 92.5, "PBEsol on the mesh": 80.9}, "core's_part_of_a_in_HSE06_MHz": 4.28, "axial_b_MHz": {"HSE06": 0.85, "DD-PBE0": 0.51, "r²SCAN": 0.74, "PBEsol": 0.33, "PBEsol on the mesh": 0.12}, "principal_values_in_HSE06_MHz": [153, 150, 150], "axis_of_b_in_HSE06": "0.58 0.58 -0.58", "quadrupole_coupling_eQVzz/h_MHz": {"HSE06": -1.89, "DD-PBE0": -1.69, "r²SCAN": -1.86, "PBEsol": -1.54, "PBEsol on the mesh": -1.8}, "η_in_HSE06": 0.0}, {"nucleus": "¹¹⁵In", "count": 1, "role": "the defect's own", "caution": "Some of these results are doubtful; see the notes after them.", "place_Å": "-0.67 -0.67 0.67", "from_the_nearest_atom_with_the_most_spin_Å": 3.46, "neighbours": "1 N at 2.32 Å and 3 Ge at 2.60 Å", "spin_on_each_atom": {"HSE06": 0.025, "DD-PBE0": 0.019, "r²SCAN": 0.019, "PBEsol": 0.016, "PBEsol on the mesh": 0.021}, "spin_in_its_sphere_in_HSE06": {"p": 0.017}, "isotropic_a_MHz": {"HSE06": -21.7, "DD-PBE0": -15.7, "r²SCAN": -19.6, "PBEsol": -2.96, "PBEsol on the mesh": 73.0}, "axial_b_MHz": {"HSE06": 8.38, "DD-PBE0": 6.69, "r²SCAN": 7.24, "PBEsol": 5.7, "PBEsol on the mesh": 5.39}, "principal_values_in_HSE06_MHz": [-30.1, -30.1, -4.91], "axis_of_b_in_HSE06": "0.58 0.58 -0.58", "notes_on_the_results": {"caution": ["Between the one k-point and the mesh, PBEsol differs by over a third in this shell's largest hyperfine coupling, so every method is rough there."]}}, {"nucleus": "⁷³Ge", "count": 3, "role": "the one with the most spin in HSE06", "place_Å": "1.78 1.78 0.66", "neighbours": "1 N at 2.06 Å and 3 Ge at 2.49 to 2.51 Å", "spin_on_each_atom": {"HSE06": 0.078, "DD-PBE0": 0.061, "r²SCAN": 0.072, "PBEsol": 0.052, "PBEsol on the mesh": 0.043}, "spin_in_its_sphere_in_HSE06": {"s": 0.018, "p": 0.023, "d": 0.002}, "isotropic_a_MHz": {"HSE06": -68.6, "DD-PBE0": -55.7, "r²SCAN": -65.6, "PBEsol": -47.0, "PBEsol on the mesh": -34.5}, "axial_b_MHz": {"HSE06": -2.35, "DD-PBE0": -1.88, "r²SCAN": -2.15, "PBEsol": -1.58}, "principal_values_in_HSE06_MHz": [-73.3, -66.3, -66.2], "axis_of_b_in_HSE06": "0.67 0.67 0.34"}, {"nucleus": "⁷³Ge", "count": 6, "caution": "Some of these results are doubtful; see the notes after them.", "place_Å": "1.94 4.73 3.66", "from_the_nearest_atom_with_the_most_spin_Å": 4.21, "neighbours": "4 Ge at 2.45 to 2.48 Å", "spin_on_each_atom": {"HSE06": 0.018, "DD-PBE0": 0.016, "r²SCAN": 0.017, "PBEsol": 0.015, "PBEsol on the mesh": 0.011}, "spin_in_its_sphere_in_HSE06": {"s": 0.006, "p": 0.004}, "isotropic_a_MHz": {"HSE06": -22.4, "DD-PBE0": -20.3, "r²SCAN": -21.6, "PBEsol": -18.7, "PBEsol on the mesh": -11.7}, "axial_b_MHz": {"HSE06": -0.62, "DD-PBE0": -0.52, "r²SCAN": -0.65, "PBEsol": -0.44, "PBEsol on the mesh": -0.3}, "principal_values_in_HSE06_MHz": [-23.7, -22.0, -21.6], "axis_of_b_in_HSE06": "0.83 0.53 0.17", "notes_on_the_results": {"caution": ["Between the one k-point and the mesh, PBEsol differs by over a third in this shell's largest hyperfine coupling, so every method is rough there."]}}, {"nucleus": "⁷³Ge", "count": 6, "place_Å": "0.54 -5.09 -6.17", "from_the_nearest_atom_with_the_most_spin_Å": 6.36, "neighbours": "4 Ge at 2.45 to 2.47 Å", "spin_on_each_atom": {"HSE06": 0.013, "DD-PBE0": 0.012, "r²SCAN": 0.013, "PBEsol": 0.012, "PBEsol on the mesh": 0.009}, "spin_in_its_sphere_in_HSE06": {"s": 0.005, "p": 0.003}, "isotropic_a_MHz": {"HSE06": -17.7, "DD-PBE0": -17.1, "r²SCAN": -17.7, "PBEsol": -16.3, "PBEsol on the mesh": -12.3}, "axial_b_MHz": {"HSE06": -0.42, "DD-PBE0": -0.37, "r²SCAN": -0.45, "PBEsol": -0.33, "PBEsol on the mesh": -0.15}, "principal_values_in_HSE06_MHz": [-18.6, -17.5, -17.2], "axis_of_b_in_HSE06": "0.84 0.54 0.03"}, {"nucleus": "⁷³Ge", "count": 6, "caution": "Some of these results are doubtful; see the notes after them.", "place_Å": "0.52 -2.21 -3.28", "from_the_nearest_atom_with_the_most_spin_Å": 2.5, "neighbours": "4 Ge at 2.44 to 2.50 Å", "spin_on_each_atom": {"HSE06": 0.022, "DD-PBE0": 0.019, "r²SCAN": 0.02, "PBEsol": 0.017, "PBEsol on the mesh": 0.014}, "spin_in_its_sphere_in_HSE06": {"s": 0.004, "p": 0.004, "d": 0.001}, "isotropic_a_MHz": {"HSE06": -14.8, "DD-PBE0": -13.6, "r²SCAN": -14.5, "PBEsol": -12.2, "PBEsol on the mesh": -7.96}, "axial_b_MHz": {"HSE06": -0.69, "DD-PBE0": -0.56, "r²SCAN": -0.71, "PBEsol": -0.45, "PBEsol on the mesh": -0.33}, "principal_values_in_HSE06_MHz": [-16.2, -14.5, -13.8], "axis_of_b_in_HSE06": "0.87 0.45 0.22", "notes_on_the_results": {"caution": ["Between the one k-point and the mesh, PBEsol differs by over a third in this shell's largest hyperfine coupling, so every method is rough there."]}}, {"nucleus": "⁷³Ge", "count": 6, "place_Å": "1.95 7.60 6.53", "from_the_nearest_atom_with_the_most_spin_Å": 8.27, "neighbours": "4 Ge at 2.45 to 2.46 Å", "spin_on_each_atom": {"HSE06": 0.009, "DD-PBE0": 0.009, "r²SCAN": 0.009, "PBEsol": 0.009, "PBEsol on the mesh": 0.008}, "spin_in_its_sphere_in_HSE06": {"s": 0.004, "p": 0.002}, "isotropic_a_MHz": {"HSE06": -13.8, "DD-PBE0": -14.1, "r²SCAN": -14.2, "PBEsol": -13.8, "PBEsol on the mesh": -9.9}, "axial_b_MHz": {"HSE06": -0.27, "DD-PBE0": -0.27, "r²SCAN": -0.32, "PBEsol": -0.24, "PBEsol on the mesh": -0.07}, "principal_values_in_HSE06_MHz": [-14.3, -13.6, -13.4], "axis_of_b_in_HSE06": "0.85 0.48 -0.21"}, {"nucleus": "⁷³Ge", "count": 3, "caution": "Some of these results are doubtful; see the notes after them.", "place_Å": "-6.53 -3.70 3.70", "from_the_nearest_atom_with_the_most_spin_Å": 9.72, "neighbours": "4 Ge at 2.45 to 2.46 Å", "spin_on_each_atom": {"HSE06": 0.004, "DD-PBE0": 0.005, "r²SCAN": 0.004, "PBEsol": 0.005, "PBEsol on the mesh": 0.003}, "spin_in_its_sphere_in_HSE06": {"s": 0.002, "p": 0.001}, "isotropic_a_MHz": {"HSE06": -6.79, "DD-PBE0": -8.09, "r²SCAN": -7.38, "PBEsol": -8.66, "PBEsol on the mesh": -5.13}, "axial_b_MHz": {"HSE06": -0.13, "DD-PBE0": -0.15, "r²SCAN": -0.16, "PBEsol": -0.14, "PBEsol on the mesh": -0.01}, "principal_values_in_HSE06_MHz": [-7.06, -6.66, -6.66], "axis_of_b_in_HSE06": "0.67 0.53 -0.53", "notes_on_the_results": {"caution": ["Between the one k-point and the mesh, PBEsol differs by over a third in this shell's largest hyperfine coupling, so every method is rough there."]}}], "agreement_between_methods": {"about": "Each is against HSE06. The overlap is 1 − Σ|s − s′|/Σ(|s| + |s′|) over all atoms, and is 1 where their spins are the same. The counts and the mean are over the shells above that have a principal value of 5 MHz or more in HSE06, and the mean is of the changes' sizes, in the principal value whose axis lies nearest to that of HSE06's largest.", "DD-PBE0": {"overlap_of_the_atoms'_spins": 0.9, "shells_with_the_same_sign_of_a": "8 of 8", "same_strongest_shell": true, "mean_change_in_the_largest_principal_value_percent": 14}, "r²SCAN": {"overlap_of_the_atoms'_spins": 0.96, "shells_with_the_same_sign_of_a": "8 of 8", "same_strongest_shell": true, "mean_change_in_the_largest_principal_value_percent": 6}, "PBEsol": {"overlap_of_the_atoms'_spins": 0.84, "shells_with_the_same_sign_of_a": "8 of 8", "same_strongest_shell": true, "mean_change_in_the_largest_principal_value_percent": 27}}, "host_crystal": {"space_group": "Fd-3m", "primitive_cell_Å": ["0.0000 2.8289 -2.8289", "-2.8285 -2.8288 0.0000", "0.0000 2.8289 2.8289"], "supercell_matrix": [[3, 6, 3], [3, 0, 3], [3, 0, -3]], "nearest_image_Å": 17}, "run_times": ["a rough start in PBEsol or PBEsol+U, an HSE06 relaxation, and the couplings in HSE06 and then in the three other methods, and in PBEsol on a mesh, in VASP (216 atoms): 15,081 s on 32 vCPUs (AMD EPYC)."]}